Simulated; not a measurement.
{"formula": "TaNi4Ag", "space_group": "F-43m", "property": "electric field gradients and quadrupole couplings", "method": {"name": "r²SCAN", "program": "our DFT code", "known_error": "In our tests on 74 crystals, 83 quadrupole couplings of various elements lay typically 10% from the measured ones, and within 25% four times in five, though small ones can be far off."}, "notes": ["The gradients are for atoms at rest. Vzz is the tensor's principal value of largest size. A coupling is the size of eQVzz/h, for the isotope's tabulated quadrupole moment Q (Stone, IAEA, INDC(NDS)-0833, 2021).", "Spin–orbit coupling is left out, which can move the gradients at and beside Ta. In our tests it moved some heavy elements' by next to nothing, and Bi's in Bi₂Se₃ by over half.", "The gradient at Ni is less sure than the known error says. In our repeats of gradients over 0.3 × 10²¹ V/m² that passed our other checks, our DFT code's and VASP's sizes differed by over a quarter at 17 of 48 sites of Ni and 12 of 44 of Ir, against 4% of all others."], "structure": {"cell": {"a": 6.668}, "sites": [["Ta", "4a", 0, 0, 0], ["Ni", "16e", 0.6249, 0.6249, 0.6249], ["Ag", "4c", 0.25, 0.25, 0.25]], "relaxed_in": "r²SCAN", "starting_structure": "a calculated one from the Alexandria database"}, "values": {"sites": {"Ta": {"Vzz_1e21_V_per_m2": 0.0}, "Ni": {"Vzz_1e21_V_per_m2": -3.73, "asymmetry": 0.0, "Vzz_axis": "along ⟨111⟩", "isotope": "61Ni", "quadrupole_coupling_size_MHz": 14.6, "highest_NQR_line_MHz": 7.3}, "Ag": {"Vzz_1e21_V_per_m2": 0.0}}}, "ground_state": {"method": "r²SCAN", "program": "our DFT code", "energy_above_hull_meV_per_atom": 99, "magnetic_order": "none"}, "notes_on_the_results": {"notes": ["Among the atoms of Ni, Vzz lies along 4 different directions.", "By Löwdin's projections, Ni's d orbitals hold 8.85 electrons, and dxy + dx²−y² − (dxz + dyz)/2 − dz² is +0.03, with z along the axis of Vzz. These counts move charge from anions to cations, so they compare only between sites with like neighbours, and to about 0.03 electron. A positive imbalance makes Vzz more positive, but uneven p orbitals, which aren't counted, often outweigh it."]}, "run_times": {"this_property": ["Our DFT code, r²SCAN single point with electric field gradients, 2 runs (6 atoms): 32 s (14×14×14 k-mesh) and 44 s (17×17×17 k-mesh) on 4 vCPUs (Intel Xeon).", "Our DFT code, r²SCAN single point (6 atoms, 11×11×11 k-mesh): 19 s on 4 vCPUs (Intel Xeon).", "Together these used 6.3 vCPU-minutes."]}}